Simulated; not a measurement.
{"property": "capture of carriers at a defect's level", "host": "α-quartz SiO₂", "formula": "SiO2", "space_group": "P3_221", "defect": "Al on a site of Si next to S on a site of O", "symbol": "Al_Si–S_O", "level": "(+3/+2)", "series": ["Capture at the levels of Al_Si–S_O in α-quartz SiO₂", "Capture at the (+3/+2) level of Al_Si in α-quartz SiO₂, alone and with a neighbouring defect", "Capture at the (+3/+2) level of S_O in α-quartz SiO₂, alone and with a neighbouring defect"], "method": "Every value is calculated by DFT, and not measured, in our plane-wave PAW DFT code. Each is under its method's name: the screened hybrid HSE06; DD-r²SCAN, which is r²SCAN with a share of 1/ε∞ = 0.417 of unscreened exact exchange; the middle-range hybrid HISS; or plain r²SCAN, whose gap is too narrow. The cell has 144 sites, on r²SCAN's lattice, with one mean-value k-point and smooth cutoffs centred on 510 eV (HSE06 and HISS) and 540 eV (DD-r²SCAN and r²SCAN). Each charge's start came from a search of many sites, shapes and spins in r²SCAN and HSE06, on an earlier build. HSE06 relaxed those starts. To find two states that a downhill path joins, one charge's structure is then given the other charge and relaxed. Each method relaxed both states at those spins, and followed each along the line through the minima, with closed shells kept unpolarised. Lower electronic states were searched for at both minima's structures, and not at the other points. The points take a looser SCF tolerance than the default, which moved a test's energy by under 0.2 meV. Where the carrier leaves its orbital on the defect, the difference of the two curves is extended as a straight line. Levels have Kumagai and Oba's correction (Phys. Rev. B 89, 195205), and count from that method's own band edges. The ions beyond the cell are added, as a second vibration that a point charge displaces, to the relaxation energies, Huang–Rhys factors, light, barriers and cross-sections. Cross-sections follow Alkauskas, Yan and Van de Walle (Phys. Rev. B 90, 075202), on each method's anharmonic curves. All take HSE06's electron–phonon coupling with the bands within 26 meV of the edge, uncorrected for the cell's charge, and a point charge's Sommerfeld factor at HSE06's harmonic mean mass. That analysis is by our own code. There is no spin–orbit coupling, dispersion term, vibrational entropy or narrowing of the gap by vibrations.", "lab_check": {"result": "This kind missed most of the marks that were set before it was compared with measurements. Only its levels passed. The figures are HSE06's, mostly for Si, Ge and GaN, and no gate oxide or silicon nitride was checked.", "levels": "Passed in HSE06 and DD-r²SCAN, and missed in the other two. 55 of 57 were found, and missed by 0.13 eV on average (10% of the gap), and by up to 0.67. DD-r²SCAN's missed by 0.13, HISS's by 0.18 and r²SCAN's by 0.28. Differences within a host missed by 0.14 eV, which is 90% of their mean size, though those over 0.2 eV had the right sign in 93% of pairs. The only three in oxides (Ga₂O₃ and ZnO) were all about 0.4 eV too shallow (34 to 71% of their depth). HSE06's gaps of GaN and AlN are 8% too narrow, and the other hybrids' 5 to 16% too wide. Oxides' gaps may be further off.", "relaxation_energies": "Missed. 20 were too large by 0.17 eV on average (53% of the measured mean), as an offset and not a factor, and the other hybrids' were larger still. In GaN about 0.07 eV of that comes from how the measured ones are defined. Changes within a host were good to 28%, and those over 0.1 eV had the right sign in 96% of pairs. Ten phonon energies were 37% too low, largely as they leave out the ions beyond the cell.", "light": "Missed. All 16 energies were too low, by 0.45 eV on average (17%; DD-r²SCAN's missed by 12% and HISS's by 11%) and by up to 1.3 in ZnO, though changes over 0.2 eV within a host all had the right sign. Ten widths in GaN were within 11% on average, but their order was unreliable.", "cross_sections": "Missed badly. 30 of 44 got a value. The 16 that release under three times their relaxation energy were off by a median factor of 10, and by up to 10⁵. The other 14 were off by a median factor of about 6,000, and by up to 10¹⁰ or more, nearly all too low, as were all 7 at attractive centres.", "barriers": "Missed. The cross-sections' own had a value for only 11, which missed by 0.02 eV on average, or as much as their size. Of the 16 classical barriers on the curves, 8 were under 0.1 eV, and the rest were 0.12 to 2.3 eV. So a high barrier or a small cross-section here doesn't show that the real capture is slow."}, "known_error": "A random sample, of 69 levels of 25 defects, was repeated in HSE06 in a cell about twice as large, at one k-point. In gaps over 2 eV the levels moved by 0.3% of the gap on average, the relaxation energies by 1.5% of their mean and the barriers by 5% of theirs. In narrower gaps those were 1.3%, 7% and 27%, the last mostly in a few cases. Cross-sections typically moved under twofold, but at worst by over 10⁵ (in Ge). By the later, fuller set of those repeats, about one in nine distances between the minima, and one in seven Huang–Rhys factors, moved by 10% or more. Searching 26 crossings in all coordinates changed their barriers by about 20% of their mean, and lowered 5 by over 0.1 eV. In a small cell, VASP's HSE06 repeated 172 sums of the two relaxation energies to 0.3% of their mean in the wider gaps, and to 0.5% in the narrower. In one more it ended in another electronic state, and was 55% higher. A barrier that rests on an extended curve is rough. Searching 61 defects again, with three times the random moves, found a lower state at 7 of their 183 stable charges (4%).", "definitions": "Q is the mass-weighted distance along the straight line from the higher charge's minimum (x = 0) to the lower's (x = 1). A charge's relaxation energy is its energy at the other's structure above its own minimum. Its phonon energy is from the cell's curvature along Q about that minimum, and its Huang–Rhys factor counts the phonons in its relaxation. A barrier on the curves is the least classical energy at which the two states meet, with the carrier at its band's edge. Tunnelling or a crossing off the line can make a real activation energy far lower, and a repulsive centre's field adds to it. Marcus's is (released − λ)²/4λ, for the mean relaxation energy λ, where the two are within twofold. A capture is inverted if it releases more than the final charge's relaxation energy. Light's energies are vertical ones, between the level and that band's edge. They're given where they lie in the gap and both charges keep the carrier on the defect, and don't show that it glows. A width is at half height, for a Gaussian. It takes one vibration along the line for all those in the cell, and so is narrower than they would give wherever soft and stiff ones both take part. A cross-section is for direct capture by many phonons alone, into one final structure, and is the coefficient over √(3kT/m), with the density-of-states mass. It leaves out capture through excited or hydrogen-like states, other vibrations, Auger capture and light, so a real one can be far larger. The carrier is taken to be in its band, though many oxides trap holes by themselves. A host's atom between the sites, with an empty site beside it, has sometimes just swung aside by about 1 Å, with its bonds whole. A small v is a vacancy.", "notes_with_values_in_HSE06_unless_they_name_another_method": ["Some of these results are doubtful; see the notes after them."], "band_gap_eV": {"HSE06": 7.82, "DD-r²SCAN": 10.58, "HISS": 8.97, "r²SCAN": 6.61}, "level_above_valence_band_eV": {"HSE06": 0.49, "DD-r²SCAN": 2.06, "HISS": 1.13, "r²SCAN": -0.6}, "distance_between_the_minima_u½Å": {"HSE06": 7.5, "DD-r²SCAN": 8.71, "HISS": 8.22, "r²SCAN": 6.47}, "longest_move_of_an_atom_Å": {"HSE06": 0.63, "DD-r²SCAN": 0.72, "HISS": 0.68, "r²SCAN": 0.6}, "part_of_each_relaxation_energy_from_ions_beyond_the_cell_eV": 0.33, "states": [{"charge": 3, "net_spin_μB": 0, "structure_in_HSE06": "One Al lies between the sites, with 4 O at 1.65 to 1.88 Å. One S lies between the sites, with 2 O at 1.59 to 1.74 Å. A 2-fold site of O is empty, 3.46 Å from the Al and 1.28 Å from the S. A 4-fold site of Si is empty, 1.95 Å from the Al and 1.16 Å from the S. The two empty sites are 1.62 Å apart. Those two atoms are 2.94 Å apart.", "relaxation_is_a_rough_one_from_an_extended_curve_in": "r²SCAN", "relaxation_energy_eV": {"HSE06": 2.12, "DD-r²SCAN": 2.67, "HISS": 2.55, "r²SCAN": 1.54}, "phonon_energy_meV": {"HSE06": 38, "DD-r²SCAN": 37, "HISS": 38, "r²SCAN": 37}, "Huang_Rhys_factor": {"HSE06": 50.0, "DD-r²SCAN": 66.0, "HISS": 61.0, "r²SCAN": 35.0}}, {"charge": 2, "net_spin_μB": 1, "structure_in_HSE06": "One Al lies between the sites, with 4 O at 1.66 to 1.93 Å and 1 Si at 2.62 Å. One S lies 0.97 Å from a 2-fold site of O, with 1 O at 1.58 Å and 1 Si at 2.35 Å. A 4-fold site of Si is empty, 2.05 Å from the Al and 1.58 Å from the S. Those two atoms are 3.57 Å apart.", "relaxation_energy_eV": {"HSE06": 4.09, "DD-r²SCAN": 4.65, "HISS": 4.57, "r²SCAN": 3.56}, "phonon_energy_meV": {"HSE06": 26, "DD-r²SCAN": 27, "HISS": 27, "r²SCAN": 24}, "Huang_Rhys_factor": {"HSE06": 150.0, "DD-r²SCAN": 160.0, "HISS": 160.0, "r²SCAN": 140.0}}], "electron_capture": {"reaction": "Al_Si–S_O(+3) + e⁻ → Al_Si–S_O(+2)", "centre": "attractive", "energy_released_eV": {"HSE06": 7.33, "DD-r²SCAN": 8.52, "HISS": 7.85, "r²SCAN": 7.2}, "barrier_rests_on_an_extended_curve_in": "HSE06, DD-r²SCAN, HISS and r²SCAN", "Marcus's_barrier_eV": {"HSE06": 1.44, "DD-r²SCAN": 1.61, "HISS": 1.29}, "emitted_light_eV": {"HSE06": 3.25, "DD-r²SCAN": 3.87, "HISS": 3.28, "r²SCAN": 3.64}, "its_width_at_0_K_eV": {"HSE06": 0.75, "DD-r²SCAN": 0.79, "HISS": 0.79, "r²SCAN": 0.8}, "doubts_on_the_cross_section": "An attractive centre often captures much faster through its hydrogen-like states.", "direct_multiphonon_cross_section_at_300_K_cm²": {"HSE06": 1.7e-24, "DD-r²SCAN": "under 1e-24", "HISS": 1.1e-23}, "in_HSE06": {"coupling_eV_per_u½Å": 0.027, "coupling_taken_at": "Al_Si–S_O(+2)", "Sommerfeld_factor_at_300_K": 76.0, "coefficient_at_300_K_cm³_per_s": 2.9e-17, "cross_section_cm²": {"150 K": "under 1e-24", "450 K": 1.9e-23}, "its_activation_energy_near_300_K_eV": 0.12}}, "hole_capture": {"reaction": "Al_Si–S_O(+2) + h⁺ → Al_Si–S_O(+3)", "centre": "repulsive", "energy_released_eV": {"HSE06": 0.49, "DD-r²SCAN": 2.06, "HISS": 1.13, "r²SCAN": -0.6}, "Marcus's_barrier_eV": {"HSE06": 0.55, "DD-r²SCAN": 0.17, "HISS": 0.42}, "absorbed_light_that_frees_the_carrier_eV": {"HSE06": 4.58, "DD-r²SCAN": 6.71, "HISS": 5.69, "r²SCAN": 2.97}, "doubts_on_the_cross_section": "In DD-r²SCAN the curves cross close to the minimum at which the coupling was taken, where a coupling that is linear in the move vanishes, so the cross-section may be off tenfold or more, mostly by being too small. A point charge overstates the repulsion of so heavy or weakly screened a carrier.", "direct_multiphonon_cross_section_at_300_K_cm²": {"HSE06": "under 1e-24", "DD-r²SCAN": "under 1e-24", "HISS": "under 1e-24"}, "in_HSE06": {"coupling_eV_per_u½Å": 0.019, "coupling_taken_at": "Al_Si–S_O(+2)", "Sommerfeld_factor_at_300_K": 9.7e-17}}, "agreement_between_methods": {"the_level_lies": {"in the gap's lower half": "HSE06, DD-r²SCAN and HISS", "outside the gap": "r²SCAN"}, "the_lower_barrier_on_the_curves_is": {"the hole's": "HSE06, DD-r²SCAN, HISS and r²SCAN"}, "the_electron's_capture_is": {"inverted": "HSE06, DD-r²SCAN, HISS and r²SCAN"}, "the_hole's_capture_is": {"not inverted": "HSE06, DD-r²SCAN, HISS and r²SCAN"}, "range_of_λ_among_the_hybrids_as_percent_of_its_mean": 16}, "atoms_in_HSE06": {"orbital_that_takes_the_carrier": "By Löwdin's projections at x = 0.5 and one k-point, which can make like atoms differ, it has 63% on S1 (mostly p), 16% on O1 (mostly p) and 11% on O2 (mostly p), and 0% on the half of the atoms that is furthest from the defect.", "bonds_and_near_distances_that_change_most_Å_from_+3_to_+2": ["O1–S1 1.744 → 2.816", "Si1–S1 3.242 → 2.351", "O1–Al1 1.847 → 1.680", "O1–Si2 1.770 → 1.611", "Si1–O6 1.540 → 1.581", "O5–Al1 1.884 → 1.925"], "columns": "atom | place at x = 0, in Å from the defect's middle | move to x = 1, in Å | moments at x = 0 and 1, in μB | Bader charges likewise", "nearest_atoms": ["Al1 | 0.57 1.70 1.01 | 0.02 0.14 -0.08 | 0.00 0.01 | 2.58 2.58", "S1 | -0.80 -0.55 -0.31 | 0.06 -0.58 -0.24 | 0.00 0.68 | 1.23 0.62", "O1 | -0.47 1.16 -0.42 | -0.05 0.51 0.10 | 0.00 0.03 | -1.45 -1.66", "O2 | -1.00 -0.59 1.27 | 0.09 -0.46 -0.24 | 0.00 0.17 | -1.43 -1.37", "O4 | 1.19 3.44 1.00 | 0.11 0.14 0.11 | 0.00 0.00 | -1.70 -1.71", "O5 | -0.47 2.48 2.37 | 0.09 0.10 0.05 | 0.00 0.00 | -1.70 -1.70", "Si2 | -1.42 2.05 -1.63 | 0.00 0.11 0.06 | 0.00 0.00 | 3.34 3.35"]}, "curves_in_HSE06": {"columns": "x | Q in u½Å | the cell's energy in eV above its own minimum, of Al_Si–S_O(+3) | of Al_Si–S_O(+2). Brackets mark a point that the curve leaves out, as one charge's electrons are changing their state there or before it, and a dash one that wasn't obtained.", "points": ["-0.39 | -2.89 | 2.664 | –", "-0.31 | -2.31 | 1.452 | –", "-0.22 | -1.65 | 0.627 | –", "-0.16 | -1.21 | 0.300 | (4.918)", "0.00 | 0.00 | 0.000 | 3.756", "0.17 | 1.25 | 0.175 | 2.529", "0.33 | 2.50 | 0.523 | 1.589", "0.50 | 3.75 | 0.887 | 0.911", "0.67 | 5.00 | 1.206 | 0.427", "0.83 | 6.25 | 1.490 | 0.115", "1.00 | 7.50 | 1.792 | 0.000", "1.19 | 8.91 | 2.258 | 0.181", "1.33 | 10.01 | (2.838) | 0.639", "1.48 | 11.07 | (3.707) | 1.444", "1.61 | 12.08 | (4.943) | 2.652"]}, "host_crystal": {"primitive_cell_Å": ["4.9192 0.0000 0.0000", "-2.4596 4.2602 0.0000", "0.0000 0.0000 5.4160"], "supercell_matrix": [[-2, 1, 0], [-2, -3, 0], [2, 1, 2]], "nearest_image_Å": 13, "means_over_directions_in_r²SCAN": {"optical_permittivity": 2.4, "static_permittivity": 4.5, "mean_longitudinal_optical_phonon_meV": 124}, "masses_of_one_band_and_valley_in_HSE06": {"electron": {"density_of_states": 0.49, "harmonic_mean": 0.49}, "hole": {"density_of_states": 4.2, "harmonic_mean": 3.0}}}, "notes_on_the_results": {"notes_with_values_in_HSE06_unless_they_name_another_method": ["In Al_Si–S_O(+3), Al has left its site.", "In Al_Si–S_O(+3), S has left its site.", "At the other charge's structure Al_Si–S_O(+3) has a lower electronic state than the one whose values are given: by 0.15 eV in DD-r²SCAN (net spin 0 μB) and 0.06 eV in HISS (net spin 0 μB).", "In Al_Si–S_O(+2), Al has left its site.", "When the lowest Al_Si–S_O(+2) was given a hole, it relaxed to a state 0.12 eV above the lowest Al_Si–S_O(+3).", "In HSE06, DD-r²SCAN, HISS and r²SCAN the charge correction of Al_Si–S_O(+3) is large or fits poorly, so the level is less sure.", "In HSE06, DD-r²SCAN and HISS an atom moves by over 0.6 Å, so one straight vibration describes the change only roughly.", "In r²SCAN an atom ended over 0.25 Å from its start, so the values are for another structure than HSE06's.", "In r²SCAN the level lies outside the gap, so one of the two charges would give up its carrier to a band.", "A level that involves a strongly relaxed state can depend on the cell. "]}, "run_times": ["HSE06 relaxation and search for lower electronic states in our DFT code, 4 runs (144 atoms): 19 to 31 s each on one H100.", "HSE06 in our DFT code: both charges' relaxations, the points of both curves, and the searches for lower electronic states (144 atoms): 172 s on one H100.", "HSE06 relaxation of the perfect supercell, and band edges in the primitive cell, in our DFT code (144 atoms): 15 s on one H200.", "HSE06 electron–phonon couplings with the band edges in our DFT code (144 atoms): 110 s on one H100.", "DD-r²SCAN in our DFT code: both charges' relaxations, the points of both curves, and the searches for lower electronic states (144 atoms): 238 s on one H100.", "DD-r²SCAN relaxation of the perfect supercell, and band edges in the primitive cell, in our DFT code (144 atoms): 14 s on one H200.", "HISS in our DFT code: both charges' relaxations, the points of both curves, and the searches for lower electronic states (144 atoms): 231 s on one H100.", "HISS relaxation of the perfect supercell, and band edges in the primitive cell, in our DFT code (144 atoms): 24 s on one H200.", "r²SCAN in our DFT code: both charges' relaxations, the points of both curves, and the searches for lower electronic states (144 atoms): 637 s on 32 vCPUs (AMD EPYC 9755).", "r²SCAN relaxation of the perfect supercell, and band edges in the primitive cell, in our DFT code (144 atoms): 10 s on 32 vCPUs (AMD EPYC)."]}